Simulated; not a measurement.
{"subject": "Diffusion of one Ti adatom on Mo(211)", "series": ["Adatoms on Mo(211), in which the adatom changes", "Ti adatoms on metals' bcc (211) faces, in which the substrate's metal changes"], "substrate": "The cell has Mo₈₄ and one adatom, in 10.89 × 13.34 Å at 90°, and is 23.2 Å high. It was cut from the bcc crystal (a = 3.143 Å in r²SCAN+rVV10), with close-packed rows along x, and its lowest 36 atoms are held. The clean slab was relaxed in each semilocal method, also from one random shake, which found nothing lower by over 0.02 eV. No other reconstruction was tried, whatever the real face does.", "method": {"r²SCAN+rVV10": "Plane-wave PAW in the DFT code, with a cutoff of 450 eV (the middle of a smooth one), 3 × 3 k-points centred on Γ, Gaussian smearing of 0.15 eV extrapolated to zero, and a dipole correction. Spin is collinear, with a free moment. Each site and saddle is converged to 0.03 eV/Å on DFT's own forces, and each saddle's DFT curvature along its path is negative or nearly zero, unless a doubt says otherwise. Forces had an SCF tolerance of 1e-6 eV an atom, which is looser than the default. Each energy had the default, and the program's search for lower electronic states. In a magnetic slab that search keeps the order of the slab's moments.", "PBEsol": "Converged in the same way at its own lattice constant (-0.4%), with a cutoff of 420 eV. Its points began at r²SCAN+rVV10's, and it had no search of its own for other sites or paths.", "RPBE": "Converged in the same way at its own lattice constant (+1.0%), with a cutoff of 420 eV. Its points began at r²SCAN+rVV10's, and it had no search of its own for other sites or paths.", "search": "The learned potential PET-MAD-S v1.6.0 and then PET-OMAD-S v1.0.0, corrected to this case's 50 r²SCAN+rVV10 points, proposed the structures. From 9 unlike places it found 1 site and traced 2 paths between sites, and 2 exchanges with one surface atom, of which DFT followed the lowest if it came within about 0.6 eV of the hops. Every energy here is DFT's, but which sites a saddle joins, and the stability of each point in other directions, rest on that corrected potential.", "left_out": "The energies have no zero-point or thermal part, and no spin–orbit coupling. The cell is neutral, and the surface has no defects but those named."}, "known_errors": ["Against 87 measured barriers on flat faces, mostly of metals, r²SCAN+rVV10's median error is 26% (0.08 eV), more often too high than too low, which misses our mark of 20%. Between cases that share an adatom or a substrate and differ by over 0.1 eV, it has the right order in 169 of 186 pairs, with a mean error of 47% of the mean difference. The measurements have errors too, and those of different laboratories sometimes differ severalfold. On the 67 that all three have, the median errors are 25% in r²SCAN+rVV10, 26% in PBEsol and 19% in RPBE.", "Against 26 measured adsorption energies of metal atoms, nearly all on metals, r²SCAN+rVV10's median error is 26% (0.53 eV; always guessing the measured median gives 15%), and it binds too strongly in 21. That misses our mark of 10%.", "A harder search from other starts, begun on another potential, was made for 24 random cases of this sort. It changed none of 31 barriers by over 0.03 eV, and 2 more had a value in only one of the searches. Rearranged structures are only met by chance, and it met one over 0.1 eV below the usual search's lowest in 1 of those cases. In one its lowest site was 1.6 eV (20%) higher.", "In 15 random cases on flat metals, two more layers with a finer k-mesh and more vacuum changed barriers by a mean of 0.01 eV (2% of their mean size) and at most 0.03 eV, and adsorption energies by a mean of 0.04 eV (1% or less of their mean size) and at most 0.14 eV. In 1 case the larger cell gave no barrier. In one more the two cells' lowest sites were unlike structures, 2.8 eV apart.", "In 11 random cases on flat metals, a wider cell changed barriers by a mean of 0.01 eV (3% of their mean size) and at most 0.07 eV, and adsorption energies by a mean of 0.04 eV (1% of their mean size) and at most 0.11 eV. In one more the two cells' lowest sites were unlike structures, 1.1 eV apart."], "meanings": "An adsorption energy is from the clean slab and the free atom, and is negative where the atom binds. A barrier for hopping is the highest saddle on the lowest route that was found from the adatom's lowest site to a copy of it, less that site's energy. A structure counts as rearranged, and not as a site, if an atom of the slab has left its place, or if the adatom lies over 2 Å below where it would touch the slab from above (by covalent radii). In an exchange the adatom takes a surface atom's place, and that atom becomes the adatom. Its barrier also counts from the lowest site.", "doubts": ["Some of these results are doubtful; see the notes after them."], "energies_eV": {"barrier for hopping, in the easiest direction": {"r²SCAN+rVV10": 0.401, "PBEsol": 0.417, "RPBE": 0.396}, "barrier for hopping, in any other direction": {"r²SCAN+rVV10": 2.069, "PBEsol": 2.232, "RPBE": 2.047}, "barrier for exchange with a surface atom": {"r²SCAN+rVV10": 1.423, "PBEsol": 1.331, "RPBE": 1.243}, "adsorption energy": {"r²SCAN+rVV10": -5.146, "PBEsol": -6.117, "RPBE": -5.021}}, "agreement_between_methods": ["The barrier for hopping spans 0.021 eV among these 3 methods, or 5% of their mean size.", "The adsorption energy spans 1.096 eV among these 3 methods, or 20% of their mean size.", "Of the easiest hop and exchange, the easiest hop is lower in r²SCAN+rVV10, PBEsol and RPBE.", "They agree on the sign of each energy that more than one of them gives."], "rates_per_second": {"about": "At 25, 100, 250 and 400 °C, for crossing one copy of that saddle from the site that its barrier counts from, by transition-state theory with no tunnelling or recrossing. Every method takes r²SCAN+rVV10's prefactors, which treat the adatom alone, on a held slab, as a quantum harmonic oscillator. The prefactors haven't been checked against measurements, and an error of 0.1 eV in a barrier changes a rate 49-fold at 25 °C and 5.6-fold at 400 °C.", "hopping, in the easiest direction": {"prefactor": "3.0e12, 2.9e12, 2.9e12, 2.9e12 (from vibrations of 2.7, 4.3 and 6.2 THz at the site, and 3.9 and 6.3 THz across the saddle)", "r²SCAN+rVV10": "4.9e5, 1.1e7, 4.0e8, 2.9e9", "PBEsol": "2.6e5, 6.9e6, 2.8e8, 2.2e9", "RPBE": "6.0e5, 1.3e7, 4.5e8, 3.2e9", "fastest_over_slowest": "2.3, 1.9, 1.6, 1.4"}, "hopping, in any other direction": {"prefactor": "5.8e12, 5.7e12, 5.7e12, 5.7e12 (from vibrations of 2.7, 4.3 and 6.2 THz at the site, and 2.4 and 5.3 THz across the saddle)", "r²SCAN+rVV10": "6.2e-23, 6.5e-16, 6.6e-8, 1.8e-3", "PBEsol": "1.1e-25, 4.1e-18, 1.8e-9, 1.1e-4", "RPBE": "1.5e-22, 1.3e-15, 1.1e-7, 2.7e-3", "fastest_over_slowest": "1.3e3, 3.2e2, 61, 24"}, "exchange with a surface atom": {"prefactor": "3.0e12, 2.9e12, 2.9e12, 2.9e12 (assumed to be that for hopping in the easiest direction, so these rates may be tenfold off or more)", "r²SCAN+rVV10": "2.6e-12, 1.8e-7, 5.7e-2, 6.5e1", "PBEsol": "9.4e-11, 3.1e-6, 4.4e-1, 3.2e2", "RPBE": "2.9e-9, 4.8e-5, 3.1e0, 1.4e3", "fastest_over_slowest": "1.1e3, 2.7e2, 54, 22"}}, "routes_in_r²SCAN+rVV10": {"barrier for hopping, in the easiest direction": "The route runs along the close-packed rows. On the corrected potential the route has 1 move, of 2.7 Å, and advances by (-2.7, 0.0) Å.", "barrier for hopping, in any other direction": "The route runs across the close-packed rows. On the corrected potential the route has 1 move, of 4.5 Å, and advances by (0.0, -4.5) Å.", "barrier for exchange with a surface atom": "On the corrected potential the Mo atom that is pushed out ends 5.2 Å from where the adatom was, across the close-packed rows."}, "sites_and_saddles_in_r²SCAN+rVV10": {"lowest site": {"nearest_neighbours_A": "1 Mo at 2.52, 2 Mo at 2.67, 1 Mo at 2.93", "height_over_the_clean_slab's_outermost_atom_A": 1.21, "most_displaced_atom_of_the_slab": "Mo, by 0.06 Å", "adatom's_Bader_charge_e": 0.81, "adatom's_Hirshfeld_moment_muB": 0.72, "cell's_moment_muB": 0.49, "change_in_the_work_function_eV": -0.17, "atoms_around_the_adatom_A": "Ti 0.00 0.00 0.00; Mo 0.90 0.00 -2.36; Mo -0.90 2.22 -1.18; Mo -0.90 -2.22 -1.18; Mo -1.86 0.00 -2.27; Mo 1.78 2.21 -1.19; Mo 1.78 -2.21 -1.19"}, "saddle of the hop in the easiest direction": {"energy_over_the_lowest_site_eV": 0.401, "nearest_neighbours_A": "1 Mo at 2.42, 2 Mo at 2.65", "height_over_the_clean_slab's_outermost_atom_A": 1.16, "most_displaced_atom_of_the_slab": "Mo, by 0.15 Å", "adatom's_Bader_charge_e": 0.83, "adatom's_Hirshfeld_moment_muB": 0.67, "cell's_moment_muB": 1.4, "change_in_the_work_function_eV": -0.11, "adatom's_rough_share_of_the_motion_along_the_path": 0.96, "atoms_around_the_adatom_A": "Ti 0.00 0.00 0.00; Mo -0.30 0.00 -2.40; Mo 0.62 2.32 -1.12; Mo 0.62 -2.32 -1.12; Mo -2.03 2.21 -1.13; Mo -2.03 -2.21 -1.13; Mo 2.39 0.00 -2.18; Mo -3.01 0.00 -2.21; Mo 3.32 -2.23 -1.13; Mo 3.32 2.23 -1.13"}, "saddle of the hop in another direction": {"energy_over_the_lowest_site_eV": 2.069, "nearest_neighbours_A": "1 Mo at 2.46, 1 Mo at 2.55", "height_over_the_clean_slab's_outermost_atom_A": 2.04, "most_displaced_atom_of_the_slab": "Mo, by 0.07 Å", "adatom's_Bader_charge_e": 0.56, "adatom's_Hirshfeld_moment_muB": 1.85, "cell's_moment_muB": 2.88, "change_in_the_work_function_eV": -0.44, "adatom's_rough_share_of_the_motion_along_the_path": 0.98, "atoms_around_the_adatom_A": "Ti 0.00 0.00 0.00; Mo -1.34 0.00 -2.06; Mo 1.50 0.00 -2.06; Mo 0.48 -2.22 -3.12; Mo 0.48 2.22 -3.12; Mo -0.44 0.00 -4.44; Mo -2.25 2.25 -3.13; Mo -2.25 -2.25 -3.13; Mo -4.03 0.00 -2.01"}, "saddle of the exchange": {"energy_over_the_lowest_site_eV": 1.423, "nearest_neighbours_A": "1 Mo at 2.26, 1 Mo at 2.56", "height_over_the_clean_slab's_outermost_atom_A": 0.76, "most_displaced_atom_of_the_slab": "Mo, by 1.39 Å, with its neighbours 1 Ti at 2.26, 1 Mo at 2.42 Å", "adatom's_Bader_charge_e": 0.83, "adatom's_Hirshfeld_moment_muB": 0.01, "cell's_moment_muB": 0.53, "change_in_the_work_function_eV": -0.18, "adatom's_rough_share_of_the_motion_along_the_path": 0.47, "atoms_around_the_adatom_A": "Ti 0.00 0.00 0.00; Mo -0.06 -2.25 -0.03; Mo -1.15 1.24 -1.92; Mo 1.67 1.13 -1.87; Mo 2.56 -1.09 -0.76; Mo -2.69 -1.09 -0.80; Mo 0.65 -1.07 -3.01; Mo -0.13 3.34 -0.76; Mo -2.02 -1.06 -3.15; Mo -1.13 -3.34 -1.90; Mo 1.69 -3.29 -1.87"}, "end of the exchange": {"nearest_neighbours_A": "1 Mo at 2.66, 1 Mo at 2.72, 1 Mo at 2.73, 1 Mo at 2.74, 1 Mo at 2.79, 1 Mo at 2.97, 1 Mo at 3.08, 1 Mo at 3.10, 1 Mo at 3.12", "height_over_the_clean_slab's_outermost_atom_A": 0.14, "most_displaced_atom_of_the_slab": "Mo, by 3.03 Å, with its neighbours 1 Mo at 2.38, 1 Mo at 2.58, 1 Mo at 2.61 Å", "place": "in the place of the atom that it pushed out", "adatom's_Bader_charge_e": 1.04, "adatom's_Hirshfeld_moment_muB": 0.09, "cell's_moment_muB": 0.31, "change_in_the_work_function_eV": -0.09, "atoms_around_the_adatom_A": "Ti 0.00 0.00 0.00; Mo 0.85 0.00 -2.52; Mo -2.72 -0.05 -0.10; Mo -0.91 -2.22 -1.29; Mo -0.95 2.24 -1.25; Mo 2.78 0.01 -0.15; Mo -1.75 -2.21 0.93; Mo 1.77 2.19 -1.23; Mo 1.81 -2.20 -1.23; Mo -1.86 0.01 -2.50"}}, "clean_surface": {"work_function_eV": {"r²SCAN+rVV10": 4.17, "PBEsol": 4.17, "RPBE": 3.91}, "top_layer's_d_band_centre_from_the_Fermi_level_eV": {"r²SCAN+rVV10": {"Mo": -0.21}}, "largest_Hirshfeld_moment_of_an_atom_muB": {"r²SCAN+rVV10": 0.22, "PBEsol": 0.0, "RPBE": 0.0}}, "free_atom": {"moment_muB": {"r²SCAN+rVV10": 4.0, "PBEsol": 4.0, "RPBE": 3.7}, "note": "Each is that method's lowest state, while the real atom has 2 unpaired electrons (by ASE's table)."}, "notes_on_the_results": {"doubts": ["For the saddle of the exchange and end of the exchange, the program warned in r²SCAN+rVV10 that it couldn't confirm the electronic state as the lowest.", "The clean slab is magnetic in r²SCAN+rVV10 (up to 0.22 μB on an atom), but not in PBEsol and RPBE. That magnetism may be an error of the functional, which its values then carry."]}, "run_times": ["r²SCAN+rVV10 relaxation of a bulk metal in the DFT code (1 atoms): 9 s on 8 vCPUs (AMD EPYC).", "r²SCAN+rVV10 relaxation of a clean slab (84 atoms): 2,131 s on 16 vCPUs (AMD EPYC).", "search for sites and paths on the learned potential PET-MAD-S v1.6.0 (85 atoms): 158 s on 8 vCPUs (AMD EPYC).", "r²SCAN+rVV10 single points that steer the search in the DFT code, 6 runs (85 atoms): 44 to 81 s each on one H100.", "search for sites and paths on the learned potential PET-OMAD-S v1.0.0, corrected to the DFT points so far, 6 runs (85 atoms): 115 to 337 s each on 8 vCPUs (Intel Xeon).", "r²SCAN+rVV10 points that settle a minimum, and its search for lower states, in the DFT code, 3 runs (85 atoms): 105 to 211 s each on one H100.", "r²SCAN+rVV10 points that settle a saddle, and its search for lower states, in the DFT code, 4 runs (85 atoms): 90 to 381 s each on one H100.", "r²SCAN+rVV10 single point of a clean slab, with the search for lower states, in the DFT code (84 atoms): 2,612 s on 16 vCPUs (AMD EPYC).", "r²SCAN+rVV10 states of a free atom in the DFT code (1 atoms): 146 s on 8 vCPUs (AMD EPYC).", "r²SCAN+rVV10 single points for the adatom's vibrations in the DFT code, 3 runs (85 atoms): 63 to 75 s each on one H100.", "PBEsol relaxation of a bulk metal in the DFT code (1 atoms): 7 s on 8 vCPUs (AMD EPYC).", "PBEsol relaxation of a clean slab, 2 runs (84 atoms): 53 to 301 s each on 16 vCPUs (AMD EPYC).", "PBEsol single point of a clean slab, with the search for lower states, in the DFT code (84 atoms): 290 s on 16 vCPUs (AMD EPYC).", "PBEsol states of a free atom in the DFT code (1 atoms): 24 s on 8 vCPUs (AMD EPYC).", "PBEsol points that settle a minimum, and its search for lower states, in the DFT code (85 atoms): 46 s on one H100.", "PBEsol points that settle a saddle, and its search for lower states, in the DFT code, 3 runs (85 atoms): 39 to 80 s each on one H100.", "RPBE relaxation of a bulk metal in the DFT code (1 atoms): 7 s on 8 vCPUs (AMD EPYC).", "RPBE relaxation of a clean slab, 2 runs (84 atoms): 43 to 375 s each on 16 vCPUs (AMD EPYC).", "RPBE single point of a clean slab, with the search for lower states, in the DFT code (84 atoms): 322 s on 16 vCPUs (AMD EPYC).", "RPBE states of a free atom in the DFT code (1 atoms): 65 s on 8 vCPUs (AMD EPYC).", "RPBE points that settle a minimum, and its search for lower states, in the DFT code (85 atoms): 49 s on one H100.", "RPBE points that settle a saddle, and its search for lower states, in the DFT code, 3 runs (85 atoms): 48 to 107 s each on one H100."]}